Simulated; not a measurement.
{"formula": "K3CeNp3S8", "space_group": "R-3m", "property": "band gap", "method": {"name": "HSE06, without phonons or spin–orbit coupling", "program": "dft", "known_error": "In our tests HSE06 left no gap in two magnets that are measured to have one of about 1 eV or more."}, "notes": ["The calculation keeps the crystal's symmetry, so it could miss a gap that needs orbitals or charges to order, or atoms to pair.", "The remaining notes are on the crystal's structure and ground state.", "r²SCAN leaves the 4f electron of trivalent Ce at the Fermi level, which can make an insulator a metal. A partly filled 4f shell has several states in r²SCAN, and a calculation can end in one that is up to 0.1 eV per atom above the lowest.", "A partly filled 5f shell has several states in r²SCAN, and a calculation can end in one that is up to 0.1 eV per atom above the lowest, with another gap and another ranking of the magnetic orders.", "The ground state's moments on neptunium are the spins alone, without the orbital moments that spin–orbit coupling brings. The real moments on neptunium, and their order, may be quite different, or they may vanish.", "r²SCAN+rVV10 can give a metal moments that are too large, or that the real one lacks, and can choose the wrong order."], "caution": "Some of these results are doubtful; see the notes after them.", "structure": {"cell": {"a": 8.216, "c": 21.888}, "sites": [["K", "9d", 0.5, 0, 0.5], ["Ce", "3a", 0, 0, 0], ["Np", "9e", 0.5, 0, 0], ["S", "6c", 0, 0, 0.2651], ["S", "18h", 0.1658, 0.8342, 0.5993]], "relaxed_in": "r²SCAN+rVV10", "starting_structure": "a calculated one from the Alexandria database"}, "values": {"band_gap_eV": 0.0}, "ground_state": {"method": "r²SCAN+rVV10", "program": "dft", "energy_above_hull_meV_per_atom": 25, "band_gap_eV": 0.0, "band_gap_with_spin_orbit_eV": 0.0, "magnetic_order": "antiferromagnetic"}, "notes_on_the_results": {"notes": ["HSE06's state is the lower of two that were found with the d or f orbitals filled differently, by 18 meV per atom.", "The remaining notes are on the crystal's structure and ground state.", "The ground state's Fermi level lies about 0.2 eV below a gap of about 0.5 eV, with 2 holes between them for every 30 atoms. r²SCAN puts the filled 5f levels of neptunium too high and the empty ones too low, which can close a gap."]}, "run_times": {"this_property": ["HSE06 single point with band energies, with its SCF unconverged (30 atoms, 25 k-points, bands at 4 k-points, spin-polarised): 2.8 min on 32 vCPUs (Intel Xeon).", "HSE06 single point with band energies, 2 runs (30 atoms, 25 k-points, bands at 4 k-points, spin-polarised): 45 to 55 min each on 32 vCPUs (Intel Xeon).", "PBEsol+U single point, 2 runs (30 atoms, 4 k-points, spin-polarised): 24 s to 3.9 min each on 4 vCPUs (Intel Xeon).", "PBEsol+U search for the lowest filling of the orbitals (30 atoms, 4 k-points, spin-polarised, light settings): 6.5 min on 4 vCPUs (Intel Xeon).", "Together these used 56 vCPU-hours."]}}